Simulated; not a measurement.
{"formula": "Ba2La3Cr3Ti2O15", "space_group": "Cmmm", "property": "orbital make-up of the electronic states", "method": {"name": "r²SCAN+U (U = 1 eV on Cr and 1.4 eV on Ti), with Löwdin's projections of the states", "program": "our DFT code", "known_error": "In our tests on eleven compounds of Cr to Ni, VASP's U, which acts on other orbitals than our DFT code's, gave the d states 1 to 9 points more of the valence edge, in one made the lowest empty state another band's, and moved the d states' centre up by up to 0.4 eV and the anion's p down by up to 0.6 in the five where those were compared, while another choice of orbitals often changes a share by 10 to 60% of itself."}, "notes": ["Our DFT code projects the states on free atoms' orbitals, made orthogonal by Löwdin's method, and our own script averages over energy, so counts and shares are approximate.", "A shell's centre is the mean energy of the middle 80% of its filled states, over all its element's atoms, and its marks are the means around their 10% and 90% points. Its count includes its share of the bonds, so a formally empty shell has one too.", "What a shell has below the lowest energy that is counted, as in the 2s bands of N, O and F, is left out, so its count can be short.", "Energies are from the valence-band top, and states are counted down to −12 eV, or −17 for Ba 5p. A shell may have gaps between its marks, so its centre is a mean and needn't be a level. Weight in a distant band can pull a mark far out, and the centre too.", "The U lowers the filled states of the shell that it acts on and raises the empty ones, so these figures depend on its size.", "The shares of the highest filled and the lowest empty state are means over any states that are degenerate with them. Those within 0.3 eV can differ, since a flatter band nearby can outweigh that state.", "The rest of the states lies in shells that aren't named, such as most elements' outer s, or in no orbital, as between the atoms. Most metals' empty p shells aren't projected on, so their neighbours' counts and shares take in part of that weight.", "The empty d shell of Ba is projected on for the shares, and not for the counts.", "The d shells of Ba and La are wide enough to take in part of the neighbours' states, so their weight in the filled states can be too high.", "The f shell of La is empty in the free atom, so its count is mixed in from other states, and its weight in the filled states depends much on the projection.", "These states are calculated without spin–orbit coupling, which would split Ba 5p.", "The remaining notes are on the crystal's structure and ground state.", "In our tests on oxides, the gap in r²SCAN with a U missed measured ones by 0.5 eV on average, and was about as often too wide as too narrow.", "r²SCAN+U can choose the wrong magnetic order, or give one to a crystal that really has none."], "values": {"filled_shells": {"Ba 5p": {"electrons_per_atom": 5.9, "centre_eV": -11.27, "lower_mark_eV": -11.6, "upper_mark_eV": -9.1}, "La 5d": {"electrons_per_atom": 1.1, "centre_eV": -3.63, "lower_mark_eV": -5.2, "upper_mark_eV": -1.3}, "La 4f": {"electrons_per_atom": 0.2, "centre_eV": -2.56, "lower_mark_eV": -4.7, "upper_mark_eV": -0.8}, "Cr 3d": {"electrons_per_atom": 4.1, "centre_eV": -2.43, "lower_mark_eV": -5.0, "upper_mark_eV": -0.2}, "Ti 3d": {"electrons_per_atom": 1.9, "centre_eV": -4.27, "lower_mark_eV": -5.4, "upper_mark_eV": -2.6}, "O 2p": {"electrons_per_atom": 5.0, "centre_eV": -3.27, "lower_mark_eV": -5.1, "upper_mark_eV": -1.5}}, "shares_within_0.3_eV_of_the_valence_band_top_percent": {"Cr 3d": 59, "O 2p": 34, "La 5d": 3, "La 4f": 1, "Ti 3d": 1, "the rest": 2}, "shares_within_0.3_eV_of_the_conduction_band_bottom_percent": {"Ti 3d": 83, "O 2p": 8, "Cr 3d": 2, "Ba 5d": 2, "La 5d": 2, "La 4f": 1, "the rest": 1}, "shares_of_the_highest_filled_state_percent": {"Cr 3d": 58, "O 2p": 36, "La 5d": 2, "La 4f": 1, "Ti 3d": 1, "the rest": 2}, "shares_of_the_lowest_empty_state_percent": {"Ti 3d": 83, "O 2p": 8, "Cr 3d": 2, "Ba 5d": 2, "La 5d": 2, "La 4f": 1, "the rest": 1}}, "structure": {"cell": {"a": 5.577, "b": 27.626, "c": 3.926}, "sites": [["Ba", "4i", 0, 0.1979, 0], ["La", "2a", 0, 0, 0], ["La", "4i", 0, 0.403, 0], ["Cr", "2c", 0.5, 0, 0.5], ["Cr", "4j", 0, 0.0983, 0.5], ["Ti", "4j", 0, 0.3018, 0.5], ["O", "2b", 0.5, 0, 0], ["O", "4f", 0.25, 0.25, 0.5], ["O", "4i", 0, 0.095, 0], ["O", "4i", 0, 0.3038, 0], ["O", "8q", 0.2366, 0.3532, 0.5], ["O", "8q", 0.2494, 0.4508, 0.5]], "relaxed_in": "r²SCAN+U (U = 1 eV on Cr and 1.4 eV on Ti)", "starting_structure": "a calculated one from the Materials Project"}, "ground_state": {"method": "r²SCAN+U", "program": "our DFT code", "energy_above_hull_meV_per_atom": 22, "magnetic_order": "antiferromagnetic"}, "notes_on_the_results": {"notes": ["The highest energy at which Ba 5p holds most of the states is −10.97 eV, and the next band begins 4.75 eV above that."]}, "run_times": {"this_property": ["Our DFT code, r²SCAN+U single point with density of states, 2 runs (50 atoms, 5×5×5 k-mesh, 10×10×10 k-mesh for the density of states, spin-polarised): 7.0 to 7.4 min each on 16 vCPUs (AMD EPYC).", "Of these, the runs added for the analysis of the shells (methods run: r²SCAN+U) used 2.0 vCPU-hours.", "Of these, the runs added for the analysis of the band edges (methods run: r²SCAN+U) used 1.9 vCPU-hours.", "A calculation may also rest on runs that weren't added for it."]}}